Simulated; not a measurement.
{"formula": "K3NaMg2Cl8", "space_group": "P-3m1", "property": "spin–orbit splittings at the band edges", "method": {"name": "r²SCAN with spin–orbit coupling", "program": "dft", "known_error": "In our tests on 11 semiconductors with no atom heavier than tellurium, r²SCAN's split-off energies were typically 5% under the measured ones (in Carrier and Wei, arXiv:cond-mat/0403409), while its gaps are usually too narrow, and its spin splittings have had only one test against measurement (Sakano et al., arXiv:1205.3005)."}, "notes": ["The bands, and so the gap, were made self-consistent with spin–orbit coupling, with no atom moved.", "The crystal has an inversion, which with time reversal keeps every level twofold, so no band's spins are split.", "The remaining notes are on the crystal's structure and ground state.", "The gap of a halide in r²SCAN+rVV10 is typically 25 to 35% too narrow, by our tests."], "structure": {"cell": {"a": 7.165, "c": 8.874}, "sites": [["K", "1a", 0, 0, 0], ["K", "2d", "1/3", "2/3", 0.3965], ["Na", "1b", 0, 0, 0.5], ["Mg", "2d", "1/3", "2/3", 0.8094], ["Cl", "2d", "1/3", "2/3", 0.065], ["Cl", "6i", 0.1659, 0.8341, 0.6917]], "relaxed_in": "r²SCAN+rVV10", "starting_structure": "a calculated one from the Alexandria database"}, "values": {"r²SCAN_gap_without_the_coupling_eV": 5.67, "r²SCAN_gap_with_the_coupling_eV": 5.66, "valence_top_at": "Γ", "conduction_bottom_at": "Γ", "valence_spin_splitting_meV": 0, "valence_spin_splitting_coefficient_α_eV_Å": 0, "conduction_spin_splitting_meV": 0, "conduction_spin_splitting_coefficient_α_eV_Å": 0}, "ground_state": {"method": "r²SCAN+rVV10", "program": "dft", "energy_above_hull_meV_per_atom": 86, "magnetic_order": "none"}, "notes_on_the_results": {"notes": ["Without the coupling, neither edge is a threefold level that lies clear of the other bands, so no split-off energy is given."]}, "run_times": {"this_property": ["r²SCAN single point, 2 runs (14 atoms): 9 s (36 k-points) and 17 s (135 k-points) on 4 vCPUs (Intel Xeon).", "r²SCAN single point with band energies, 2 runs (14 atoms, 36 k-points): 8 s (bands at 4 k-points) and 16 s (bands at 24 k-points) on 4 vCPUs (Intel Xeon).", "r²SCAN+SOC single point with band energies (14 atoms, 36 k-points, with a search for the band edges over many further k-points): 20 s on 16 vCPUs (Intel Xeon).", "Together these used 8.7 vCPU-minutes."]}}